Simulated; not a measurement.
{"formula": "Cs", "space_group": "Im-3m", "property": "the elastic constants, and the bulk, shear and Young's moduli, in a hybrid", "method": {"name": "small strains in a hybrid, starting from the crystal as relaxed in r²SCANh", "program": "dft", "run_in": "r²SCANh", "as_run": ["The DFT code strained the relaxed crystal in r²SCANh. Its stresses are corrected for a coarse k-mesh by runs of r²SCAN. r²SCAN has next to no gap there, so that correction is rough. With unscreened exchange a metal's shear constants may be further off."], "by_quantity": ["elastic constant C₁₁, elastic constant C₁₂, elastic constant C₁₃, elastic constant C₃₃, elastic constant C₄₄, elastic constant C₆₆: r²SCANh; from a calculation that gave no moduli"], "in_general": "The crystal is strained slightly along each independent direction, in the hybrid that relaxed it and its own magnetic order. Each cell's atoms are relaxed on a coarse k-mesh, and r²SCAN's change of stress on a fine one corrects for that, except in a magnetic or correlated insulator, or where a strain nearly closes r²SCAN's gap. The moduli are Hill's means at 0 K. The DFT code relaxes the crystal and each strained cell's atoms, and gives the stresses. Our own scripts combine them and fit the constants.", "caveats": ["Those differ slightly, which adds to the error of any difference between the runs, and can by itself fail a check."]}, "caution": "Some of these results are doubtful; see the notes after them.", "values": {"bulk_modulus_in_GPa": null, "shear_modulus_in_GPa": null, "Young's_modulus_in_GPa": null}, "structure": {"cell": {"a": 6.276}, "sites": [["Cs", "2a", 0, 0, 0]], "relaxed_in": "r²SCANh", "starting_structure": "a measured one from the Crystallography Open Database"}, "notes_on_the_results": {"notes": ["The DFT code strained the relaxed crystal in r²SCANh. Its stresses are corrected for a coarse k-mesh by runs of r²SCAN. r²SCAN has next to no gap there, so that correction is rough. With unscreened exchange a metal's shear constants may be further off.", "Elastic constants in GPa (atoms relaxed under strains of about 2%): C₁₁ = 2.1, C₁₂ = 1.8, C₄₄ = 1.4.", "Hill's mean would give a bulk modulus of 1.9 GPa and a shear modulus of 0.6 GPa. Those may be far off, and don't count as results, since a strain in the proportions ε₁ = ε₂ = −0.5, ε₃ = 1 costs too little to tell whether the crystal is mechanically stable.", "With 512 k-points on the coarse mesh in place of 343, it isn't clearly stable either."], "on_the_method": {"caveats": ["With 512 k-points on the coarse mesh in place of 343, it isn't clearly stable either."]}}, "run_times": {"this_calculation": ["r²SCAN relaxation in a fixed cell for the elastic constants (1 atom, 15×15×15 k-mesh, 1 step): 5 s on 4 vCPUs (AMD EPYC).", "r²SCAN relaxation in a fixed cell for the elastic constants, 2 runs (1 atom, 15×15×15 k-mesh, 1 step): 6 s each on 16 vCPUs (AMD EPYC).", "r²SCANh relaxation in a fixed cell for the elastic constants, 2 runs (1 atom, 7×7×7 k-mesh, 1 step): 53 to 57 s each on 16 vCPUs (AMD EPYC).", "r²SCAN single point for the elastic constants, 4 runs (1 atom): from 5 s (8×8×8 k-mesh) to 13 s (7×7×7 k-mesh) on 4 vCPUs, summing to 36 s.", "r²SCAN single point for the elastic constants, 2 runs (1 atom, 15×15×15 k-mesh): 21 to 22 s each on 4 vCPUs (Intel Xeon).", "r²SCANh single point for the elastic constants, 2 runs (1 atom, 8×8×8 k-mesh): 47 to 75 s each on 16 vCPUs (AMD EPYC).", "Together these used 71 vCPU-minutes."]}}